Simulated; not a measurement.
{"formula": "Cs2RhCl2F4", "space_group": "I4/mmm", "property": "Bader charges", "method": {"name": "r²SCAN, with Bader's analysis of the density", "program": "our DFT code", "known_error": "In our tests on over 100 crystals, our DFT code's and VASP's mean charges of an element differed by 0.01 e in the median, and by about 0.3 e at most, in perchlorates, where our DFT code's match a calculation with all the electrons."}, "notes": ["A Bader charge is not an oxidation state: in a salt it's usually smaller, and in an alloy it also counts how the atoms share the space.", "Our own script averages the atoms' charges, and gives any maximum of the density on a bond between two like atoms of a non-metal or metalloid to those atoms.", "The remaining notes are on the crystal's structure and ground state.", "r²SCAN can choose the wrong magnetic order, or give one to a crystal that really has none."], "caution": "The crystal's structure or ground state is in some doubt; see the notes after the results.", "values": {"mean_charges_e": {"Cs": 0.92, "Rh": 1.75, "Cl": -0.52, "F": -0.64}, "mean_basin_volumes_Å3": {"Cs": 35.8, "Rh": 11.0, "Cl": 30.7, "F": 15.9}}, "structure": {"cell": {"a": 7.018, "c": 8.477}, "sites": [["Cs", "4d", 0, 0.5, 0.25], ["Rh", "2a", 0, 0, 0], ["Cl", "4e", 0, 0, 0.276], ["F", "8h", 0.1927, 0.1927, 0]], "relaxed_in": "r²SCAN", "starting_structure": "a calculated one from the Alexandria database"}, "ground_state": {"method": "r²SCAN", "program": "our DFT code", "energy_above_hull_meV_per_atom": 7, "magnetic_order": "ferromagnetic", "kind_of_order_is_decided_in_this_method": false}, "notes_on_the_results": {"notes": ["The remaining notes are on the crystal's structure and ground state.", "The magnetic order is undecided, since the lowest states are too close to rank with confidence.", "The gap depends on the order: in r²SCAN and on the same k-points, another state, with opposed spins and no net moment, has a gap that is 0.09 eV wider.", "Without a U, the gap in r²SCAN of a compound with moments on an open d shell can be several times too narrow.", "The ground state leaves out spin–orbit coupling, which is strong on Rh, and can change or remove the moments, and with them the order and any gap."]}, "run_times": {"this_property": ["Our DFT code, r²SCAN single point with Bader charges (9 atoms, 192 k-points, spin-polarised): 34 s on 4 vCPUs (Intel Xeon)."]}}